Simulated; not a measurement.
{"property": "energy of a planar fault", "host": "Ru", "host_structure": "hcp", "fault": "I2 stacking fault on (0 0 0 1)", "condition": "+2% of biaxial strain", "series": ["The I2 stacking fault on (0 0 0 1) in hcp Ru, by biaxial strain"], "definition": "The energy is the excess over the perfect crystal, for each unit of the fault's area. The strain lies in the fault's plane, and the crystal is free along the normal.", "method": "r²SCAN, with plane waves and PAW, in a periodic cell of 12 atoms with no vacuum, and one fault in its 25 Å. The stacking defines the structure, so none was searched for. The atoms and the cell relaxed along the normal, keeping the threefold symmetry. The plane waves faded out smoothly about a cutoff of 450 eV, with Gaussian smearing of 0.2 eV, and energies are taken to zero width. It was relaxed on 22×22×3 (generalised) k-points, and its energy is on 40×40×5 (generalised). The DFT code's search for lower electronic states ran on each final structure, and included magnetic ones. PBEsol, RPBE and LDA repeated it as single points on r²SCAN's structures, at 360, 360 and 360 eV. The structures were scaled by 0.996 for PBEsol, 1.011 for RPBE and 0.990 for LDA, which brings the pure host to that functional's own volume. There is no spin–orbit coupling, and no vibration or temperature. Neighbours are listed out to 3.22 Å, or to 1.22 times the nearest one's distance if that is more.", "known_errors": "Against measured intrinsic faults in eight fcc metals, three of them from compilations, the median error was 7% (11 mJ/m²) in r²SCAN, 9% in PBEsol and 21% in RPBE. Other stackings weren't checked, nor any hcp metal but Co. Cells half as long again moved 14 faults' energies by 1.2 mJ/m² (0.5%) on average, and at most by 9 (2.5%). A metal's expansion is an estimate, corrected by the finer mesh's stress and a guessed stiffness, and can differ by 0.05 Å from its relaxed structure's. The effect of strain or of carriers hasn't been checked against measurements.", "fault_energy_mJ_per_m2": {"r2SCAN": 731, "PBEsol": 720, "RPBE": 642, "LDA": 746}, "agreement": "The methods agree on the sign. They span 104, or 15% of their mean size.", "at_the_fault_r2SCAN": {"energy_for_each_cell_of_the_plane_meV": 300.8, "area_of_that_cell_ang2": 6.59, "on_the_coarser_mesh_mJ_per_m2": 736, "expansion_along_the_normal_ang": 0.09, "layers_by_cubic_or_hexagonal_stacking": "hhhhhcchhhhh", "nearest_inequivalent_atoms": [{"element": "Ru", "height_ang": -5.3, "stacking": "hexagonal", "neighbours_ang": "3 Ru at 2.627, 3 Ru at 2.648, 6 Ru at 2.758", "bader_charge_e": 0.0}, {"element": "Ru", "height_ang": -3.22, "stacking": "hexagonal", "neighbours_ang": "3 Ru at 2.627, 3 Ru at 2.644, 6 Ru at 2.758", "bader_charge_e": 0.01}, {"element": "Ru", "height_ang": -1.11, "stacking": "cubic", "neighbours_ang": "3 Ru at 2.644, 3 Ru at 2.725, 6 Ru at 2.758", "bader_charge_e": -0.01}]}, "perfect_crystal_r2SCAN": {"space_group": "P6_3/mmc (194)", "unstrained_cell_to_which_the_indices_refer": {"a_ang": 2.704, "b_ang": 2.704, "c_ang": 4.263, "alpha": 90.0, "beta": 90.0, "gamma": 120.0}, "bulk_modulus_at_fixed_shape_and_sites_GPa": 338, "stress_xx_yy_zz_GPa_tension_positive": [12.4, 12.4, 0.0], "atoms": [{"element": "Ru", "neighbours_ang": "6 Ru at 2.642, 6 Ru at 2.758", "bader_charge_e": 0.0}]}, "structure_r2SCAN": {"space_group": "R-3m (166)", "cell_ang": [[2.758, 0.0, 0.0], [1.379, 2.389, 0.0], [-1.379, -0.796, 25.384]], "atoms_ang": ["Ru 0.000 0.000 -0.042", "Ru 1.379 0.796 2.064", "Ru 0.000 0.000 4.175", "Ru 1.379 0.796 6.291", "Ru 0.000 0.000 8.380", "Ru 1.379 0.796 10.490", "Ru 2.758 1.593 12.701", "Ru 0.000 0.000 14.812", "Ru 2.758 1.593 16.901", "Ru 0.000 0.000 19.017", "Ru 2.758 1.593 21.128", "Ru 0.000 0.000 23.234"]}, "run_times": ["r²SCAN relaxation of the perfect crystal, in the DFT code (2 atoms): 19 s on 8 vCPUs (AMD EPYC).", "r²SCAN relaxation of a fault, with single points of it and of the perfect crystal, in the DFT code (12 atoms): 247 s on 16 vCPUs (AMD EPYC).", "PBEsol search for the perfect crystal's volume, in the DFT code (2 atoms): 7 s on 8 vCPUs (AMD EPYC).", "PBEsol single points on r²SCAN's structures, in the DFT code (12 atoms): 75 s on 16 vCPUs (AMD EPYC).", "RPBE search for the perfect crystal's volume, in the DFT code (2 atoms): 9 s on 8 vCPUs (AMD EPYC).", "RPBE single points on r²SCAN's structures, in the DFT code (12 atoms): 84 s on 16 vCPUs (AMD EPYC).", "LDA search for the perfect crystal's volume, in the DFT code (2 atoms): 7 s on 8 vCPUs (AMD EPYC).", "LDA single points on r²SCAN's structures, in the DFT code (12 atoms): 78 s on 16 vCPUs (AMD EPYC)."]}